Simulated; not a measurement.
{"formula": "BaTe2", "space_group": "C2/c", "property": "electric field gradients and quadrupole couplings", "method": {"name": "r²SCAN+rVV10", "program": "dft", "known_error": "In our tests on 74 crystals, 83 quadrupole couplings of various elements lay typically 10% from the measured ones, and within 25% four times in five, though small ones can be far off."}, "notes": ["The gradients are for atoms at rest. Vzz is the tensor's principal value of largest size. A coupling is the size of eQVzz/h, for the isotope's tabulated quadrupole moment Q (Stone, IAEA, INDC(NDS)-0833, 2021).", "Spin–orbit coupling is left out, which can move the gradients at and beside Te. In our tests it moved some heavy elements' by next to nothing, and Bi's in Bi₂Se₃ by over half.", "The remaining notes are on the crystal's structure and ground state.", "Without spin–orbit coupling, a narrow gap in r²SCAN+rVV10 of a compound of Sb, Te, Hg or Tl can be too wide as well as too narrow.", "With spin–orbit coupling a gap in r²SCAN+rVV10 is usually too narrow, so it needn't be nearer the real one than the gap without."], "caution": "The crystal's structure or ground state is in some doubt; see the notes after the results.", "structure": {"cell": {"a": 10.77, "b": 5.244, "c": 9.769, "beta": 118.46}, "sites": [["Ba", "4e", 0, 0.1152, 0.25], ["Te", "8f", 0.1538, 0.3862, 0.0337]], "relaxed_in": "r²SCAN+rVV10", "starting_structure": "a calculated one from the Alexandria database"}, "values": {"sites": {"Ba": {"Vzz_1e21_V_per_m2": -2.13, "asymmetry": 0.09, "Vzz_axis": "at 20° to its shortest bond (to Te)", "isotope": "137Ba", "quadrupole_coupling_size_MHz": 12.1, "highest_NQR_line_MHz": 6.07}, "Te": {"Vzz_1e21_V_per_m2": 77.2, "asymmetry": 0.13}}}, "ground_state": {"method": "r²SCAN+rVV10", "program": "dft", "energy_above_hull_meV_per_atom": 31, "magnetic_order": "none"}, "notes_on_the_results": {"notes": ["The remaining notes are on the crystal's structure and ground state.", "The crystal lies 31 meV per atom above another structure of this formula, one from the Materials Project in space group I4/mcm."]}, "run_times": {"this_property": ["r²SCAN+rVV10 single point with electric field gradients (6 atoms, 192 k-points): 17 s on 4 vCPUs (AMD EPYC)."]}}